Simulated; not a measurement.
{"material": "amorphous SiO₂/largely crystalline HfO₂ with an oxide layer of P, at 3.6×10¹⁴ cations/cm²", "family": "thinner and thicker dipole layers between amorphous silica and largely crystalline hafnia", "design": {"dopant": "P", "codopant": null, "share": 50, "cations": 4}, "added_cations_1e14_per_cm2": {"P": 3.63}, "method": "Learned potentials made this structure. NEP89 quenched the two films, and PET-MAD relaxed them, and then, with every mass set to 25 u, melted the middle of the stack at 5000 K, held it at 3200 K for 4.5 ps, cooled it to 1400 K in 9 ps and then to 100 K, and relaxed it. r²SCAN at 500 eV (PAW, Γ point, dipole correction) then relaxed it for up to 12 steps, towards 0.12 eV/Å. Atoms tagged 0 stayed where the potentials put them, and those tagged 2 moved as one body. The undoped stacks' and crystalline oxides' values were calculated beforehand in the DFT code, with the same PAW files. A threshold shift is the vacuum step of a blank, which is the same stack with a layer of HfO₂, less this stack's. In trials with P alone, at eight cations a cell, no chain of bonds joined the silica to the hafnia in 3 of 16 cells. The shift of such a cell is that of two separate faces with the oxide between them, and not of a bonded gate stack. The blank's layer has as many cations as this one. What HSE06 adds to the blank is taken from a blank with eight. No cell was tested for whether bonds still join the silica to the hafnia.", "check_against_measurements": "At this dose the method failed its check. With La, Al and Y, mean shifts from the blank were 0.165 V off, where predicting no shift gives 0.166, though the three came out in the measured order. From the stack with no layer, which wasn't the check's zero, they were 0.05 V off. The measured values were interpolated or scaled from other doses, and the other elements and quantities are unchecked at this one. No measured shift was compared for P.", "limits": "There is no silicon channel, gate metal or fixed charge, and the layer was put at the interface by hand. The potentials have no explicit long-range electrostatics. PET-MAD's energies favour large dipoles more than r²SCAN's do, so it probably exaggerates differences between layers. The slab's free faces can set its gap. The melt's height is fixed by an assumed volume for each oxide, which the added thickness mostly repeats.", "note": "This is one small glass. Its step scatters from glass to glass by 0.6 to 1.2 V, depending on the layer, so only the mean of many is a prediction. A state's shares are as the DFT code divides it among the atoms, and another division would give other shares.", "zero_of_the_shifts": "The blank only adds HfO₂ to HfO₂, which should shift nothing, yet its vacuum step lies 0.21 ± 0.05 V from that of the stack with no layer, for an unknown cause. So the zero of these shifts is unsure by about that much, and those from the blank were mostly more negative than the measured ones.", "threshold_shift_of_all_cells_V": {"mean": -0.43, "standard_error": 0.091, "cells": 123, "mean_from_the_stack_with_no_layer": -0.207}, "r2SCAN": {"vacuum_step_hafnia_less_silica_eV": -0.782, "slab_gap_eV": 3.794, "highest_filled_state_shares": {"Si": 0.0, "O": 0.95, "Hf": 0.05, "P": 0.0}, "lowest_empty_state_shares": {"Si": 0.02, "O": 0.4, "Hf": 0.57, "P": 0.02}, "threshold_shift_V": -1.433, "largest_force_left_eV_per_angstrom": 0.096, "dopants": {"P": {"effective_coordination_number": 3.83, "oxygen_bond_angstrom": 1.533, "share_of_its_oxygens_on_Si": 0.27, "share_of_its_oxygens_on_Hf": 0.67}}, "Si_O_Si_bridges": 42, "oxygens_on_one_Si": 12, "O_O_bonds": 0}, "structure_from_the_learned_potentials": {"cell_angstrom": [10.5, 10.5, 29.0], "elements": "Si O Si Si Si O O Si O O Si O O O O O Si O Si O O O O Si O Si Si O O O O Si O O O Si Si Si O O O Si Si Si Si O Si O O O O O O Si O O Si O O O O O O O O O Si O O Si O O Hf Hf O O O O Hf O Hf O O O O O O O Hf O O O O Hf Hf O O O Hf Hf O O Hf Hf O O O Hf O O O O O O O Hf Hf O Hf O O O O O O O O Hf O Hf O Hf Hf O O Hf O Hf O Hf O Hf Hf O P O O O P P O O O O P O O O", "tags": "00010100000110000111010101100011010000111011011010101100001101001110101121222121112211121121222212212221221122112221221111221112121121122122111111111111111111", "positions_angstrom": [[4.517, 4.554, 6.42], [3.075, 4.313, 7.113], [4.161, 9.939, 6.437], [5.033, 7.084, 14.034], [8.043, 7.101, 6.502], [4.224, 0.233, 10.422], [4.951, 3.144, 5.763], [3.866, 0.668, 8.918], [1.1, 3.578, 8.78], [8.564, 9.489, 8.868], [5.426, 1.963, 6.78], [8.951, 10.155, 11.337], [8.259, 9.288, 13.678], [9.339, 2.092, 8.508], [1.422, 2.11, 6.672], [8.844, 5.83, 5.906], [1.598, 0.598, 7.253], [3.765, 8.072, 13.843], [5.1, 9.55, 11.08], [6.553, 9.28, 10.413], [9.036, 8.365, 6.564], [3.258, 5.69, 11.424], [6.899, 2.22, 7.346], [7.988, 2.96, 13.752], [2.257, 0.732, 8.732], [4.632, 6.586, 11.142], [8.145, 9.137, 10.341], [7.51, 6.721, 8.0], [4.508, 1.939, 8.134], [8.569, 0.456, 6.611], [8.324, 6.675, 13.191], [9.417, 7.041, 12.022], [5.689, 4.797, 7.526], [2.509, 4.894, 14.028], [2.621, 10.382, 6.217], [6.006, 6.187, 8.299], [9.541, 4.578, 6.621], [8.461, 1.982, 7.127], [4.267, 8.147, 10.93], [5.554, 6.075, 9.887], [8.61, 7.611, 10.746], [9.264, 9.726, 7.401], [2.829, 4.506, 12.445], [7.917, 7.785, 14.26], [1.624, 3.633, 7.227], [10.322, 8.281, 12.595], [9.597, 9.752, 12.753], [5.227, 0.574, 5.965], [5.406, 6.448, 12.584], [0.638, 4.596, 6.362], [1.441, 3.773, 12.044], [5.017, 7.252, 7.578], [6.348, 7.998, 14.496], [3.474, 9.575, 14.361], [9.304, 4.631, 8.255], [4.519, 5.859, 5.429], [5.155, 7.275, 5.952], [0.322, 10.137, 7.446], [6.693, 3.736, 12.956], [5.429, 9.874, 12.638], [6.736, 7.377, 5.568], [9.154, 8.974, 17.52], [4.384, 8.617, 5.53], [4.37, 9.854, 8.076], [10.279, 5.718, 11.811], [9.72, 3.431, 10.705], [10.341, 4.108, 12.02], [8.979, 3.137, 6.105], [2.694, 0.189, 13.529], [10.008, 3.449, 9.14], [4.161, 3.574, 12.577], [1.219, 4.474, 16.13], [3.722, 3.005, 22.051], [1.804, 7.258, 19.374], [8.965, 1.594, 21.566], [3.724, 1.632, 23.526], [1.975, 4.123, 21.749], [7.328, 8.765, 19.91], [0.223, 3.008, 22.046], [7.843, 1.376, 13.464], [4.47, 6.001, 17.236], [6.875, 3.121, 19.742], [5.471, 1.594, 21.565], [3.72, 6.892, 23.496], [3.667, 3.838, 15.998], [0.06, 8.316, 19.922], [2.672, 5.928, 18.017], [1.977, 9.379, 21.737], [5.652, 3.05, 15.901], [5.756, 1.971, 11.419], [7.223, 4.453, 23.57], [4.878, 10.212, 18.892], [3.719, 4.45, 23.571], [0.226, 8.262, 22.017], [5.471, 5.601, 23.135], [8.971, 4.12, 21.754], [0.256, 0.456, 19.684], [3.728, 9.688, 23.555], [8.975, 0.338, 23.143], [1.283, 0.641, 14.947], [5.47, 4.12, 21.759], [0.225, 4.453, 23.564], [7.225, 8.259, 22.022], [5.453, 1.635, 19.329], [0.222, 6.892, 23.489], [5.468, 6.848, 21.543], [0.554, 5.721, 19.661], [7.278, 4.802, 18.669], [5.48, 9.377, 21.74], [1.975, 6.852, 21.539], [2.457, 1.007, 17.401], [3.746, 2.426, 19.778], [7.22, 1.634, 23.527], [0.227, 9.69, 23.555], [0.224, 1.634, 23.516], [9.252, 9.76, 19.657], [3.727, 8.26, 22.019], [7.22, 6.893, 23.498], [3.491, 9.768, 17.315], [3.67, 7.961, 20.005], [7.94, 6.813, 17.877], [10.016, 0.455, 16.203], [8.967, 6.849, 21.54], [7.229, 9.689, 23.561], [6.028, 4.535, 17.155], [8.995, 4.323, 17.962], [0.91, 3.08, 19.073], [1.974, 5.601, 23.128], [8.385, 0.606, 18.193], [7.22, 3.006, 22.052], [7.54, 10.301, 15.967], [6.461, 0.067, 14.148], [8.972, 5.6, 23.13], [2.084, 8.868, 18.187], [4.818, 6.056, 15.221], [5.478, 0.338, 23.144], [1.978, 1.596, 21.564], [0.419, 4.718, 18.07], [8.975, 9.378, 21.738], [1.978, 0.338, 23.141], [4.754, 8.001, 17.38], [1.869, 1.476, 19.276], [5.505, 8.148, 19.312], [5.59, 1.826, 17.328], [5.493, 2.76, 12.606], [4.72, 10.135, 15.293], [5.658, 6.156, 18.938], [10.436, 6.795, 17.273], [8.74, 10.483, 16.86], [2.308, 3.927, 15.265], [10.497, 0.303, 13.501], [1.907, 2.542, 14.75], [5.331, 1.969, 14.012], [8.754, 7.491, 15.599], [9.087, 7.397, 17.116], [9.419, 3.6, 13.267], [2.308, 9.448, 15.566], [7.566, 3.173, 15.296]]}, "structure_after_r2SCAN": {"cell_angstrom": [10.5, 10.5, 29.0], "elements": "Si O Si Si Si O O Si O O Si O O O O O Si O Si O O O O Si O Si Si O O O O Si O O O Si Si Si O O O Si Si Si Si O Si O O O O O O Si O O Si O O O O O O O O O Si O O Si O O Hf Hf O O O O Hf O Hf O O O O O O O Hf O O O O Hf Hf O O O Hf Hf O O Hf Hf O O O Hf O O O O O O O Hf Hf O Hf O O O O O O O O Hf O Hf O Hf Hf O O Hf O Hf O Hf O Hf Hf O P O O O P P O O O O P O O O", "tags": "00010100000110000111010101100011010000111011011010101100001101001110101121222121112211121121222212212221221122112221221111221112121121122122111111111111111111", "positions_angstrom": [[4.517, 4.554, 6.42], [3.075, 4.313, 7.113], [4.161, 9.939, 6.437], [5.311, 7.444, 14.154], [8.043, 7.101, 6.502], [4.247, 0.433, 10.457], [4.951, 3.144, 5.763], [3.866, 0.668, 8.918], [1.1, 3.578, 8.78], [8.564, 9.489, 8.868], [5.426, 1.963, 6.78], [9.086, 10.427, 11.23], [8.574, 9.624, 13.626], [9.339, 2.092, 8.508], [1.422, 2.11, 6.672], [8.844, 5.83, 5.906], [1.598, 0.598, 7.253], [4.067, 8.483, 14.115], [5.224, 9.885, 11.21], [6.625, 9.738, 10.429], [9.036, 8.365, 6.564], [3.448, 6.0, 11.46], [6.899, 2.22, 7.346], [8.243, 3.413, 13.706], [2.257, 0.732, 8.732], [4.834, 6.859, 11.219], [8.17, 9.383, 10.378], [7.51, 6.721, 8.0], [4.508, 1.939, 8.134], [8.569, 0.456, 6.611], [8.684, 6.956, 13.34], [9.545, 7.288, 11.984], [5.689, 4.797, 7.526], [2.792, 5.217, 14.009], [2.621, 10.382, 6.217], [6.006, 6.187, 8.299], [9.541, 4.578, 6.621], [8.461, 1.982, 7.127], [4.494, 8.424, 11.045], [5.647, 6.241, 9.923], [8.489, 7.864, 10.902], [9.264, 9.726, 7.401], [3.055, 4.783, 12.438], [8.249, 8.152, 14.308], [1.624, 3.633, 7.227], [10.536, 8.532, 12.37], [9.85, 10.008, 12.577], [5.227, 0.574, 5.965], [5.576, 6.76, 12.693], [0.638, 4.596, 6.362], [1.641, 4.115, 11.992], [5.017, 7.252, 7.578], [6.676, 8.327, 14.538], [3.859, 10.057, 14.458], [9.304, 4.631, 8.255], [4.519, 5.859, 5.429], [5.155, 7.275, 5.952], [0.322, 10.137, 7.446], [6.949, 4.047, 12.79], [5.648, 10.191, 12.756], [6.736, 7.377, 5.568], [9.685, 9.543, 17.509], [4.384, 8.617, 5.53], [4.37, 9.854, 8.076], [10.35, 5.978, 11.558], [9.854, 3.538, 10.722], [10.535, 4.399, 11.907], [8.979, 3.137, 6.105], [3.093, 0.528, 13.434], [10.008, 3.449, 9.14], [4.385, 3.83, 12.501], [1.692, 4.944, 16.247], [4.282, 3.836, 22.183], [2.364, 7.97, 19.509], [9.525, 2.426, 21.698], [4.284, 2.464, 23.657], [2.534, 4.954, 21.881], [7.892, 9.54, 20.024], [0.783, 3.84, 22.178], [8.18, 1.803, 13.556], [5.0, 6.732, 17.429], [7.389, 3.815, 19.853], [6.03, 2.426, 21.697], [4.28, 7.724, 23.628], [4.0, 4.027, 15.869], [0.647, 9.088, 20.032], [3.214, 6.555, 18.166], [2.537, 10.211, 21.869], [6.021, 3.685, 15.993], [5.967, 2.101, 11.538], [7.782, 5.285, 23.702], [5.449, 10.901, 19.02], [4.279, 5.282, 23.703], [0.785, 9.094, 22.149], [6.03, 6.432, 23.267], [9.531, 4.951, 21.886], [0.764, 1.214, 19.846], [4.288, 10.52, 23.687], [9.535, 1.17, 23.275], [1.549, 1.045, 14.646], [6.03, 4.952, 21.891], [0.784, 5.285, 23.696], [7.785, 9.091, 22.153], [5.938, 2.352, 19.46], [0.781, 7.724, 23.621], [6.028, 7.679, 21.675], [1.032, 6.513, 19.707], [7.761, 5.45, 18.741], [6.039, 10.209, 21.872], [2.534, 7.684, 21.671], [3.162, 1.696, 17.817], [4.296, 3.24, 19.954], [7.779, 2.466, 23.658], [0.786, 10.522, 23.687], [0.784, 2.465, 23.648], [9.813, 10.47, 19.713], [4.286, 9.092, 22.151], [7.779, 7.725, 23.63], [4.011, 10.475, 17.432], [4.226, 8.748, 20.127], [8.447, 7.45, 17.993], [10.404, 0.907, 15.984], [9.526, 7.681, 21.672], [7.789, 10.521, 23.692], [6.446, 5.16, 17.272], [9.502, 4.99, 18.07], [1.394, 3.858, 19.332], [2.534, 6.432, 23.26], [8.987, 1.211, 18.108], [7.78, 3.838, 22.184], [7.943, 10.752, 15.994], [6.806, 0.494, 14.18], [9.532, 6.432, 23.262], [2.622, 9.436, 18.183], [5.151, 6.428, 15.374], [6.037, 1.17, 23.276], [2.538, 2.428, 21.696], [0.923, 5.406, 18.182], [9.534, 10.209, 21.87], [2.538, 1.17, 23.273], [5.331, 8.692, 17.51], [2.39, 2.269, 19.542], [6.072, 8.874, 19.456], [6.109, 2.489, 17.439], [5.736, 3.036, 12.629], [5.116, 10.625, 15.372], [6.204, 6.842, 19.095], [10.907, 7.36, 17.191], [9.202, 10.982, 16.804], [2.621, 4.289, 15.28], [10.831, 0.569, 13.19], [2.02, 2.965, 14.76], [5.663, 2.395, 14.094], [9.103, 8.031, 15.654], [9.559, 7.97, 17.139], [9.682, 4.012, 13.228], [2.691, 10.189, 15.664], [7.853, 3.819, 15.207]]}, "run_times": ["melt and quench of 2 cells with the learned potential PET-MAD, 64 runs (158 atoms): 2,179 to 6,415 s each on 4 vCPUs (AMD EPYC, Intel Xeon).", "r²SCAN relaxation, 128 runs (158 atoms): 103 to 735 s each on 16 vCPUs (AMD EPYC, Intel Xeon).", "HSE06 single point, 4 runs (158 atoms): 361 to 470 s each on 16 vCPUs (AMD EPYC)."]}